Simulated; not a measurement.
{"series": "Ions by the loss of Cl from SbH₃₋ₙClₙ, in the gas", "what_changes": "the number of H ligands that Cl replaces, n", "about": "These values are gathered from the members' own records, and the series may have further members that aren't given here. A pair of members is compared in the methods that have both. The methods disagree on it if two put it in opposite orders, each by more than any stated margin, and it's otherwise too close to tell if one is within that margin. Signs are counted likewise. A percentage is null where the mean size is within the margin. Agreement between methods doesn't show that they're right.", "quantities": [{"quantity": "the threshold at 0 K of dissociative attachment, with the electron on what is lost, in eV", "methods_and_checks": ["A threshold is the least energy that an electron has to bring for the parts at rest, with no barrier or resonance calculated, and a negative one means that the step gives out energy. Single points in PySCF, in a triple-zeta basis with diffuse functions (quadruple zeta for CCSD(T)), on ωB97X-D3(BJ) structures, with a shared spin–orbit shift and, unless the value is vertical, zero-point energy. A member may never have been made. Each ion has the lowest form that any start reached. Other isomers weren't searched for, and may lie lower. Thresholds of attachment aren't checked against measurements."], "members": [{"member": "e⁻ + SbH2Cl → SbH2 + Cl⁻", "ωB97M-V": -0.38, "PBE0-D3(BJ)": -0.31, "r²SCAN-D4": -0.37, "B2GP-PLYP-D3(BJ)": -0.35, "CCSD(T)": -0.35}, {"member": "e⁻ + SbHCl2 → SbHCl + Cl⁻", "ωB97M-V": -0.31, "PBE0-D3(BJ)": -0.23, "r²SCAN-D4": -0.27, "B2GP-PLYP-D3(BJ)": -0.26, "CCSD(T)": -0.25}], "agreement": {"margin": 0.05, "all methods": {"on_each_member's_sign": {"agree": 2, "disagree": 0}, "on_each_pair's_order": {"agree": 1, "disagree": 0}}, "PBE0-D3(BJ) against ωB97M-V": {"on_each_member's_sign": {"agree": 2, "disagree": 0}, "on_each_pair's_order": {"agree": 1, "disagree": 0}, "mean_difference": 0.075, "mean_absolute_difference_as_percent_of_the_mean_size": 21.7, "mean_absolute_difference_in_changes_between_members_as_percent_of_their_mean_size": 14.3}, "r²SCAN-D4 against ωB97M-V": {"on_each_member's_sign": {"agree": 2, "disagree": 0}, "on_each_pair's_order": {"agree": 1, "disagree": 0}, "mean_difference": 0.025, "mean_absolute_difference_as_percent_of_the_mean_size": 7.2, "mean_absolute_difference_in_changes_between_members_as_percent_of_their_mean_size": 42.9}, "B2GP-PLYP-D3(BJ) against ωB97M-V": {"on_each_member's_sign": {"agree": 2, "disagree": 0}, "on_each_pair's_order": {"agree": 1, "disagree": 0}, "mean_difference": 0.04, "mean_absolute_difference_as_percent_of_the_mean_size": 11.6, "mean_absolute_difference_in_changes_between_members_as_percent_of_their_mean_size": 28.6}, "CCSD(T) against ωB97M-V": {"on_each_member's_sign": {"agree": 2, "disagree": 0}, "on_each_pair's_order": {"agree": 1, "disagree": 0}, "mean_difference": 0.045, "mean_absolute_difference_as_percent_of_the_mean_size": 13.0, "mean_absolute_difference_in_changes_between_members_as_percent_of_their_mean_size": 42.9}}}, {"quantity": "the threshold at 0 K of dissociative ionisation, in eV", "methods_and_checks": ["A threshold is the least energy that an electron has to bring for the parts at rest, with no barrier or resonance calculated, and a negative one means that the step gives out energy. Single points in PySCF, in a triple-zeta basis with diffuse functions (quadruple zeta for CCSD(T)), on ωB97X-D3(BJ) structures, with a shared spin–orbit shift and, unless the value is vertical, zero-point energy. A member may never have been made. Each ion has the lowest form that any start reached. Other isomers weren't searched for, and may lie lower. The check that follows covers only the members that are marked as within it. On 16 measured thresholds of dissociative ionisation (of halomethanes, three hydrides and three carbonyls), ωB97M-V is off by a mean of 0.25 eV (2.1%), which passes the limit of 3% that was set beforehand, as do its trends."], "members": [{"member": "e⁻ + SbH2Cl → SbH2⁺ + Cl + 2 e⁻", "ωB97M-V": 11.83, "PBE0-D3(BJ)": 11.94, "r²SCAN-D4": 12.07, "B2GP-PLYP-D3(BJ)": 11.77, "CCSD(T)": 11.77}, {"member": "e⁻ + SbHCl2 → SbHCl⁺ + Cl + 2 e⁻", "ωB97M-V": 11.74, "PBE0-D3(BJ)": 11.8, "r²SCAN-D4": 11.87, "B2GP-PLYP-D3(BJ)": 11.68, "CCSD(T)": 11.69}], "agreement": {"margin": 0.05, "all methods": {"on_each_member's_sign": {"agree": 2, "disagree": 0}, "on_each_pair's_order": {"agree": 1, "disagree": 0}}, "PBE0-D3(BJ) against ωB97M-V": {"on_each_member's_sign": {"agree": 2, "disagree": 0}, "on_each_pair's_order": {"agree": 1, "disagree": 0}, "mean_difference": 0.085, "mean_absolute_difference_as_percent_of_the_mean_size": 0.7, "mean_absolute_difference_in_changes_between_members_as_percent_of_their_mean_size": 55.6}, "r²SCAN-D4 against ωB97M-V": {"on_each_member's_sign": {"agree": 2, "disagree": 0}, "on_each_pair's_order": {"agree": 1, "disagree": 0}, "mean_difference": 0.185, "mean_absolute_difference_as_percent_of_the_mean_size": 1.6, "mean_absolute_difference_in_changes_between_members_as_percent_of_their_mean_size": 122.2}, "B2GP-PLYP-D3(BJ) against ωB97M-V": {"on_each_member's_sign": {"agree": 2, "disagree": 0}, "on_each_pair's_order": {"agree": 1, "disagree": 0}, "mean_difference": -0.06, "mean_absolute_difference_as_percent_of_the_mean_size": 0.5, "mean_absolute_difference_in_changes_between_members_as_percent_of_their_mean_size": 0.0}, "CCSD(T) against ωB97M-V": {"on_each_member's_sign": {"agree": 2, "disagree": 0}, "on_each_pair's_order": {"agree": 1, "disagree": 0}, "mean_difference": -0.055, "mean_absolute_difference_as_percent_of_the_mean_size": 0.5, "mean_absolute_difference_in_changes_between_members_as_percent_of_their_mean_size": 11.1}}}, {"quantity": "the threshold at 0 K of dissociative attachment, with the electron on what remains, in eV", "methods_and_checks": ["A threshold is the least energy that an electron has to bring for the parts at rest, with no barrier or resonance calculated, and a negative one means that the step gives out energy. Single points in PySCF, in a triple-zeta basis with diffuse functions (quadruple zeta for CCSD(T)), on ωB97X-D3(BJ) structures, with a shared spin–orbit shift and, unless the value is vertical, zero-point energy. A member may never have been made. Each ion has the lowest form that any start reached. Other isomers weren't searched for, and may lie lower. Thresholds of attachment aren't checked against measurements."], "members": [{"member": "e⁻ + SbH2Cl → SbH2⁻ + Cl", "ωB97M-V": 1.88, "PBE0-D3(BJ)": 1.91, "r²SCAN-D4": 1.92, "B2GP-PLYP-D3(BJ)": 1.92, "CCSD(T)": 1.84}, {"member": "e⁻ + SbHCl2 → SbHCl⁻ + Cl", "ωB97M-V": 1.63, "PBE0-D3(BJ)": 1.71, "r²SCAN-D4": 1.76, "B2GP-PLYP-D3(BJ)": 1.67, "CCSD(T)": 1.62}], "agreement": {"margin": 0.05, "all methods": {"on_each_member's_sign": {"agree": 2, "disagree": 0}, "on_each_pair's_order": {"agree": 1, "disagree": 0}}, "PBE0-D3(BJ) against ωB97M-V": {"on_each_member's_sign": {"agree": 2, "disagree": 0}, "on_each_pair's_order": {"agree": 1, "disagree": 0}, "mean_difference": 0.055, "mean_absolute_difference_as_percent_of_the_mean_size": 3.1, "mean_absolute_difference_in_changes_between_members_as_percent_of_their_mean_size": 20.0}, "r²SCAN-D4 against ωB97M-V": {"on_each_member's_sign": {"agree": 2, "disagree": 0}, "on_each_pair's_order": {"agree": 1, "disagree": 0}, "mean_difference": 0.085, "mean_absolute_difference_as_percent_of_the_mean_size": 4.8, "mean_absolute_difference_in_changes_between_members_as_percent_of_their_mean_size": 36.0}, "B2GP-PLYP-D3(BJ) against ωB97M-V": {"on_each_member's_sign": {"agree": 2, "disagree": 0}, "on_each_pair's_order": {"agree": 1, "disagree": 0}, "mean_difference": 0.04, "mean_absolute_difference_as_percent_of_the_mean_size": 2.3, "mean_absolute_difference_in_changes_between_members_as_percent_of_their_mean_size": 0.0}, "CCSD(T) against ωB97M-V": {"on_each_member's_sign": {"agree": 2, "disagree": 0}, "on_each_pair's_order": {"agree": 1, "disagree": 0}, "mean_difference": -0.025, "mean_absolute_difference_as_percent_of_the_mean_size": 1.4, "mean_absolute_difference_in_changes_between_members_as_percent_of_their_mean_size": 12.0}}}]}